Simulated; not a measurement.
{"formula": "NaCl", "space_group": "Fm-3m", "property": "the optical frequencies, with the atoms that move in each", "method": {"name": "lattice dynamics at Γ, starting from the crystal as relaxed in BLYP", "program": "our DFT code", "run_in": "BLYP", "as_run": ["Our DFT code calculated the vibrations at Γ by perturbation theory in BLYP, for the relaxed crystal."], "in_general": "The harmonic frequencies at the zone centre of the primitive cell are calculated in the ground state's own method and magnetic order, for a metal or an insulator. They leave out the longitudinal shift, anharmonicity and the rest of the zone, so they can't show that a crystal is stable. Against 15 or more crystals' measurements, r²SCAN's and HSE06's highest frequency was typically 2 or 3% off, more if soft. Our DFT code gives the force constants, or VASP the forces on displaced atoms, from which our own scripts take them. The scripts impose the crystal's symmetry and the acoustic sum rule, and find the modes."}, "notes": ["Our DFT code calculated the vibrations at Γ by perturbation theory in BLYP, for the relaxed crystal."], "structure": {"cell": {"a": 5.761}, "sites": [["Na", "4a", 0, 0, 0], ["Cl", "4b", 0.5, 0.5, 0.5]], "relaxed_in": "BLYP", "starting_structure": "a measured one from the Crystallography Open Database"}, "values": {"lowest_optical_vibration_at_Γ_in_cm⁻¹": 138, "highest_vibration_at_Γ_without_the_longitudinal_shift_in_cm⁻¹": 138}, "notes_on_the_results": {"notes": ["Optical vibrations at Γ in cm⁻¹: 138 (×3). Its kinetic energy is 61% Na and 39% Cl. In a polar crystal these are the transverse frequencies.", "Each element's frequency in cm⁻¹, if one of its atoms moved in every primitive cell, all in step, with the other atoms held, as a root mean square over sites and directions: Na 107 and Cl 86. The root mean square of all the frequencies at Γ, with the three acoustic ones as zero, is 97 cm⁻¹."]}, "run_times": {"this_calculation": ["Our DFT code, BLYP DFPT Γ-point phonons with their ground state (2 atoms, 6×6×6 k-mesh): 2 s on 4 vCPUs (Intel Xeon)."]}}